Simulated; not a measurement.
{"molecule": "Nb(NH2)3", "what": "How triamidoniobium ionises, takes up an electron and breaks into ions, in the gas", "formula": "H6N3Nb", "ligands": {"NH2": "amido"}, "about": "Each species is calculated as one molecule in vacuum, in its lowest form found. Molecules are chosen to fill series, and some have never been made.", "series": ["The ions of M(NH2)3, in the gas", "The ions of NbX3, in the gas", "The ions of Nb(NH2)ₙ, in the gas", "Ions by the loss of NH2 from M(NH2)3, in the gas", "Ions by the loss of X from NbX3, in the gas", "Ions by the loss of NH2 from Nb(NH2)ₙ, in the gas"], "method": {"program": "PySCF 2.15.1, with density fitting. Our own code converges most of its orbitals, by direct minimisation, moves the atoms, and does some of its sums in a faster order.", "structures": "Relaxed in ωB97X-D3(BJ) and def2-TZVP (def2-SVP on C and H past 12 atoms), with core potentials beyond Kr, and with diffuse s and p functions for an anion. Differences of its forces gave the harmonic vibrations. Hirshfeld's charges and spins rest on spherical, spin-restricted Hartree–Fock atoms in their ground configurations, with fractional fillings.", "search": "A neutral's shapes, conformers and spins were searched with the learned potential OrbMol-v2, and then with DFT. Each ion was relaxed in its likely spins, first in def2-SVP, from the neutral's structure, from forms that the potential proposed and, with up to 8 atoms, from stretched and bent ones. It's the lowest form that any start reached, even if its bonds changed. Other isomers weren't searched for, and may lie lower.", "energies": "Differences of single points on those structures, with all electrons and scalar relativity (X2C), in x2c-TZVPPall with diffuse s, p and d functions (on H, x2c-TZVPall with a diffuse s). Each electronic state is the lowest found in ωB97X-D3(BJ), and the other methods start from it. Open shells are unrestricted, and so is a singlet where that was found to lower it. The main method is ωB97M-V, whose VV10 term is added after convergence, and B2GP-PLYP is a double hybrid. Each species has the spin that is lowest in ωB97M-V, unless all three other functionals put another lower. PBE0, and r²SCAN more so, tend to spread a hole or an extra electron too widely, which makes such ions too stable. An anion counts only if it holds its electron, in ωB97M-V and at its own structure, since the energy of one that doesn't depends on the basis.", "CCSD(T)": "On BHandHLYP's determinant of the same state, in x2c-QZVPPall with diffuse s to f functions (on H, x2c-TZVPPall with diffuse s and p). The empty orbitals are cut to the natural ones with fillings over about 10⁻⁴, and MP2 adds the rest. The valence is correlated, with the outer core of groups 1 to 12 and the filled d shell of groups 13 and 14. It isn't extrapolated to a complete basis.", "shared_terms": "Every method's value includes the same spin–orbit shift, from two-component X2C with Boettger's screening, in a split-valence basis, with 30% exact and 70% non-collinear Slater exchange, whose spin part is scaled where a transition metal's spin would otherwise change. In tests that scaling itself lowered a state by up to 0.14 eV (2% of an ionisation energy), and which states had it isn't recorded. The shift can also miss much of a degenerate level's lowering, which matters most in small radicals of heavy metals. Adiabatic values and thresholds are for 0 K, with the same unscaled zero-point energies. Vertical ones have none. An affinity is positive where the anion lies below the neutral.", "neutrals_whose_search_was_refined_in_PBE0-D3(BJ)_in_dft": ["NH2"]}, "checks_against_measurements": ["On 24 measured vertical ionisation energies of transition metals' compounds (d⁰ and d¹⁰ halides and oxides, metallocenes and two carbonyls), ωB97M-V is off by a mean of 0.22 eV (2.3%), which passes the limit of 5% that was set beforehand, as do its trends. It had no case like this one, so this counts as unchecked.", "On 23 measured adiabatic ionisation energies of transition metals' compounds (small oxides, carbonyls, Cp compounds and three monofluorides), ωB97M-V is off by a mean of 0.22 eV (2.9%), which passes the limit of 5% that was set beforehand, as do its trends. It had no case like this one, so this counts as unchecked.", "On 36 measured adiabatic electron affinities of transition metals' compounds (mostly oxides and carbonyls, with only two halides), ωB97M-V is off by a mean of 0.20 eV (9.8%), which passes the limit of 12% that was set beforehand, as do its trends. It had no case like this one, so this counts as unchecked.", "On 14 measured vertical detachment energies (two thirds of them of metal halides' closed-shell anions), ωB97M-V is off by a mean of 0.13 eV (2.7%), but that is too few to judge. It gave no value for 1 more. Its mean signed error is -2.0%, and its largest is 0.22 eV. Its differences between related molecules are 17% off, and 5 of the 5 that are clearly not zero have the right sign. The other methods' mean errors are PBE0-D3(BJ) 11.1% on 14, r²SCAN-D4 15.0% on 14, B2GP-PLYP-D3(BJ) 5.4% on 14, CCSD(T) 1.2% on 14.", "On 16 measured thresholds of dissociative ionisation (of halomethanes, three hydrides and three carbonyls), ωB97M-V is off by a mean of 0.25 eV (2.1%), which passes the limit of 3% that was set beforehand, as do its trends. It had no case like this one, so this counts as unchecked.", "Vertical affinities and the other thresholds have no check of their own."], "check_of_the_search": "120 of these molecules, of up to 25 atoms, were drawn at random and calculated again from other starts, with twice the search. Of 63 main-group ones, 59 kept their ionisation energies and adiabatic affinity within 0.05 eV (about 0.5% of an ionisation energy), and in 1 a value changed by over 0.2 eV or only one search found the ion. Of 57 with a transition metal, 54 kept their ionisation energies and adiabatic affinity within 0.05 eV (about 0.5% of an ionisation energy), and in none a value changed by over 0.2 eV or only one search found the ion.", "check_in_a_second_code": "Psi4 1.11 repeated ωB97M-V's single points for 56 small molecules drawn at random, from its own first guess and with no search for the electronic state. Of 99 adiabatic ionisation energies and affinities, 88 agree within 0.02 eV (about 0.2% of an ionisation energy, or 1% of an affinity), and 9 differ by over 0.1 eV. In 8 of those Psi4's total energies are the higher, as they would be if it stopped in a higher state. The median difference is 0.3 meV. ", "doubts": ["Some of these results are doubtful; see the notes after them."], "ionisation": {"vertical_ionisation_energy": {"eV": {"ωB97M-V": 6.51, "PBE0-D3(BJ)": 6.51, "r²SCAN-D4": 6.38, "B2GP-PLYP-D3(BJ)": 6.41, "CCSD(T)": 6.48}, "agreement": "They agree on its sign, and span 0.13 eV (2% of ωB97M-V's).", "of_which_eV": {"spin–orbit": 0.0}}, "adiabatic_ionisation_energy": {"eV": {"ωB97M-V": 5.79, "PBE0-D3(BJ)": 5.73, "r²SCAN-D4": 5.63, "B2GP-PLYP-D3(BJ)": 5.68, "CCSD(T)": 5.75}, "agreement": "They agree on its sign, and span 0.16 eV (3% of ωB97M-V's).", "of_which_eV": {"zero-point": 0.04, "spin–orbit": 0.0}}, "the_ion's_relaxation_from_the_neutral's_structure_in_ωB97M-V_eV": -0.77, "the_orbital_that_is_emptied_in_ωB97M-V": {"percent_on": {"Nb 4d": 80, "N 2p": 6, "Nb 5s": 6, "H 1s": 5}, "rms_radius_Å": 1.4, "without_that_electron_it_is_a": "doublet"}}, "attachment": {"adiabatic_electron_affinity": {"eV": {"ωB97M-V": 0.14, "PBE0-D3(BJ)": 0.17, "r²SCAN-D4": 0.13, "B2GP-PLYP-D3(BJ)": 0.14, "CCSD(T)": 0.22}, "agreement": "They agree on its sign, and span 0.09 eV (64% of ωB97M-V's).", "of_which_eV": {"zero-point": 0.08, "spin–orbit": 0.0}}, "anion's_vertical_detachment_energy": {"eV": {"ωB97M-V": 0.69, "PBE0-D3(BJ)": 0.83, "r²SCAN-D4": 0.8, "B2GP-PLYP-D3(BJ)": 0.72, "CCSD(T)": 0.79}, "agreement": "They agree on its sign, and span 0.14 eV (20% of ωB97M-V's).", "of_which_eV": {"spin–orbit": -0.03}}, "the_extra_electron's_orbital_in_the_relaxed_anion_in_ωB97M-V": {"percent_on": {"Nb 4d": 93, "H 1s": 5}, "rms_radius_Å": 1.4, "without_that_electron_it_is_a": "triplet"}, "notes": ["At the neutral's structure, Nb(NH2)3⁻ isn't bound in these calculations, so no vertical affinity is given."]}, "breaking": {"a_threshold_is": "The least energy that an electron has to bring, for two parts at rest in their lowest forms. An ion can appear later than that, since no barrier or rate of breaking is calculated, and attachment happens only at the molecule's resonances, which aren't calculated either. A negative threshold means that the step gives out energy. To break a bond into neutrals or an ion pair, an electron usually has to excite the molecule first, which can take several eV more than the energy given. Only the breaks that are listed were calculated, and another, such as one within a ligand or the loss of H2 or HX, may need less.", "breaks": [{"parts": [{"species": "Nb(NH2)2", "name": "diamidoniobium", "spins": {"Nb(NH2)2": "quartet", "Nb(NH2)2⁺": "triplet", "Nb(NH2)2⁻": "triplet"}, "in_ωB97M-V_eV": {"adiabatic ionisation energy": 6.33, "adiabatic electron affinity": 0.47}}, {"species": "NH2", "name": "amino radical", "spins": {"NH2": "doublet", "NH2⁺": "triplet", "NH2⁻": "singlet"}, "in_ωB97M-V_eV": {"adiabatic ionisation energy": 11.11, "adiabatic electron affinity": 0.67}}], "thresholds": [{"bond dissociation energy at 0 K": "Nb(NH2)3 → Nb(NH2)2 + NH2", "eV": {"ωB97M-V": 3.91, "PBE0-D3(BJ)": 3.81, "r²SCAN-D4": 3.76, "B2GP-PLYP-D3(BJ)": 3.93, "CCSD(T)": 3.93}, "agreement": "They agree on its sign, and span 0.17 eV (4% of ωB97M-V's).", "of_which_eV": {"zero-point": -0.18, "spin–orbit": 0.0}}, {"dissociative ionisation": "e⁻ + Nb(NH2)3 → Nb(NH2)2⁺ + NH2 + 2 e⁻", "eV": {"ωB97M-V": 10.24, "PBE0-D3(BJ)": 10.13, "r²SCAN-D4": 10.04, "B2GP-PLYP-D3(BJ)": 10.21, "CCSD(T)": 10.3}, "agreement": "They agree on its sign, and span 0.26 eV (3% of ωB97M-V's).", "of_which_eV": {"zero-point": -0.13, "spin–orbit": 0.0}, "dissociation_energy_of_Nb(NH2)3⁺_into_these_in_ωB97M-V_eV": 4.46}, {"dissociative ionisation": "e⁻ + Nb(NH2)3 → Nb(NH2)2 + NH2⁺ + 2 e⁻", "eV": {"ωB97M-V": 15.02, "PBE0-D3(BJ)": 14.9, "r²SCAN-D4": 14.84, "B2GP-PLYP-D3(BJ)": 15.01, "CCSD(T)": 15.06}, "agreement": "They agree on its sign, and span 0.22 eV (1% of ωB97M-V's).", "of_which_eV": {"zero-point": -0.25, "spin–orbit": 0.0}, "dissociation_energy_of_Nb(NH2)3⁺_into_these_in_ωB97M-V_eV": 9.24}, {"dissociative attachment": "e⁻ + Nb(NH2)3 → Nb(NH2)2⁻ + NH2", "eV": {"ωB97M-V": 3.45, "PBE0-D3(BJ)": 3.53, "r²SCAN-D4": 3.53, "B2GP-PLYP-D3(BJ)": 3.59, "CCSD(T)": 3.39}, "agreement": "They agree on its sign, and span 0.20 eV (6% of ωB97M-V's).", "of_which_eV": {"zero-point": -0.23, "spin–orbit": 0.0}, "dissociation_energy_of_Nb(NH2)3⁻_into_these_in_ωB97M-V_eV": 3.59}, {"dissociative attachment": "e⁻ + Nb(NH2)3 → Nb(NH2)2 + NH2⁻", "eV": {"ωB97M-V": 3.24, "PBE0-D3(BJ)": 3.27, "r²SCAN-D4": 3.23, "B2GP-PLYP-D3(BJ)": 3.28, "CCSD(T)": 3.21}, "agreement": "They agree on its sign, and span 0.07 eV (2% of ωB97M-V's).", "of_which_eV": {"zero-point": -0.19, "spin–orbit": 0.0}, "dissociation_energy_of_Nb(NH2)3⁻_into_these_in_ωB97M-V_eV": 3.38}, {"ion pair": "e⁻ + Nb(NH2)3 → Nb(NH2)2⁺ + NH2⁻ + e⁻", "eV": {"ωB97M-V": 9.57, "PBE0-D3(BJ)": 9.59, "r²SCAN-D4": 9.5, "B2GP-PLYP-D3(BJ)": 9.56, "CCSD(T)": 9.58}, "agreement": "They agree on its sign, and span 0.09 eV (1% of ωB97M-V's).", "of_which_eV": {"zero-point": -0.14, "spin–orbit": 0.0}}]}], "notes": ["In ωB97M-V the lowest dissociative ionisation here is e⁻ + Nb(NH2)3 → Nb(NH2)2⁺ + NH2 + 2 e⁻, at 10.24 eV. It's the lowest in the other methods too.", "In ωB97M-V the lowest dissociative attachment here is e⁻ + Nb(NH2)3 → Nb(NH2)2 + NH2⁻, at 3.24 eV. It's the lowest in the other methods too."]}, "structures": [{"species": "Nb(NH2)3", "spin": "triplet", "⟨S²⟩_in_ωB97M-V": 2.01, "spins_relaxed": ["singlet", "triplet"], "electronic_energies_of_other_low_spins_over_this_one_eV": {"singlet": {"ωB97M-V": 0.17, "PBE0-D3(BJ)": 0.26, "r²SCAN-D4": 0.19, "B2GP-PLYP-D3(BJ)": 0.21, "note": "This is a mixture of spins (⟨S²⟩ is 0.71 in ωB97M-V), so the pure singlet's gap may differ much."}}, "starts_relaxed": {"by the learned potential": 66, "by DFT": 2}, "in_ωB97X-D3(BJ)": {"parts": [{"part": "Nb", "count": 1, "Hirshfeld_charge_e": 0.61, "Hirshfeld_spin": 1.84}, {"part": "NH2", "count": 2, "distances_Å": {"Nb–N": 1.992}, "Hirshfeld_charge_e": -0.19, "Hirshfeld_spin": 0.04}, {"part": "NH2", "count": 1, "distances_Å": {"Nb–N": 1.99}, "Hirshfeld_charge_e": -0.22, "Hirshfeld_spin": 0.09}], "angles_degrees": {"N–Nb–N": [113, 128]}, "zero_point_energy_eV": 2.019, "atoms_Å": "Nb 0.000 0.000 0.000; N -0.831 -1.038 1.483; H -0.789 -0.737 2.449; H -1.238 -1.962 1.446; N -0.017 -0.434 -1.944; H -0.323 -1.289 -2.388; H 0.414 0.160 -2.641; N 1.668 0.929 0.561; H 2.574 0.504 0.707; H 1.733 1.924 0.740"}}, {"species": "Nb(NH2)3⁺", "spin": "doublet", "⟨S²⟩_in_ωB97M-V": 0.75, "spins_relaxed": ["doublet", "quartet"], "starts_relaxed": {"by the learned potential": 32, "by DFT": 3}, "in_ωB97X-D3(BJ)": {"parts": [{"part": "Nb", "count": 1, "Hirshfeld_charge_e": 0.97, "Hirshfeld_spin": 0.99}, {"part": "NH2", "count": 3, "distances_Å": {"Nb–N": 1.914}, "Hirshfeld_charge_e": 0.01, "Hirshfeld_spin": 0.0}], "angles_degrees": {"N–Nb–N": [120]}, "zero_point_energy_eV": 2.063, "atoms_Å": "Nb 0.000 0.000 0.000; N -1.074 -0.866 1.327; H -1.807 -1.545 1.140; H -1.001 -0.719 2.330; N -0.266 -0.395 -1.854; H 0.260 0.012 -2.623; H -0.955 -1.044 -2.224; N 1.342 1.260 0.526; H 1.965 1.755 -0.107; H 1.544 1.539 1.482"}}, {"species": "Nb(NH2)3⁻", "spin": "quartet", "⟨S²⟩_in_ωB97M-V": 3.76, "spins_relaxed": ["doublet", "quartet"], "electronic_energies_of_other_low_spins_over_this_one_eV": {"doublet": {"ωB97M-V": -0.01, "PBE0-D3(BJ)": 0.06, "r²SCAN-D4": 0.02, "B2GP-PLYP-D3(BJ)": 0.07}}, "starts_relaxed": {"by the learned potential": 56, "by DFT": 5}, "in_ωB97X-D3(BJ)": {"parts": [{"part": "Nb", "count": 1, "Hirshfeld_charge_e": 0.2, "Hirshfeld_spin": 2.66}, {"part": "NH2", "count": 3, "distances_Å": {"Nb–N": 2.084}, "Hirshfeld_charge_e": -0.4, "Hirshfeld_spin": 0.11}], "angles_degrees": {"N–Nb–N": [120]}, "zero_point_energy_eV": 1.941, "atoms_Å": "Nb 0.000 0.000 0.000; N -1.281 -0.817 1.426; H -2.094 -0.363 1.825; H -1.201 -1.737 1.841; N -0.416 -0.231 -2.029; H -0.099 -0.991 -2.619; H -0.974 0.395 -2.597; N 1.699 1.045 0.603; H 2.616 0.646 0.769; H 1.755 2.041 0.780"}}], "notes_on_the_results": {"doubts": ["The doublet of Nb(NH2)3⁻ lies too close to its quartet to be sure of its spin.", "In the reference determinant of CCSD(T), Nb(NH2)2⁻ is a mixture of spins (⟨S²⟩ is 2.28, against 2.00 for a pure triplet), which makes CCSD(T) and B2GP-PLYP-D3(BJ) less sure."]}, "run_times": ["search over shapes, conformers and spins, with the learned potential OrbMol-v2, 2 runs (7 to 10 atoms): 31 to 84 s each on 4 vCPUs (AMD EPYC).", "ωB97X-D3(BJ) relaxations of a neutral species, with its vibrations, and its single points in four functionals and with spin–orbit coupling, and its ions at that structure, its Hartree–Fock orbitals and its dipole in small fields, in PySCF, 3 runs (3 to 10 atoms): 36 to 2,079 s each on 4 vCPUs (AMD EPYC).", "CCSD(T) in a quadruple-zeta basis, in PySCF, 5 runs (10 atoms): 430 to 1,117 s each on 16 vCPUs (AMD EPYC, Intel Xeon).", "search over the ions' shapes, conformers and spins, with the learned potential OrbMol-v2, 3 runs (3 to 10 atoms): 16 to 74 s each on 4 vCPUs (AMD EPYC).", "ωB97X-D3(BJ) relaxations of a cation, with its vibrations, and its single points in four functionals and with spin–orbit coupling, in PySCF, 3 runs (3 to 10 atoms): 22 to 1,362 s each on 4 vCPUs (AMD EPYC).", "ωB97X-D3(BJ) relaxations of an anion, with its vibrations, and its single points in four functionals and with spin–orbit coupling, in PySCF, 3 runs (3 to 10 atoms): 26 to 1,553 s each on 4 vCPUs (AMD EPYC).", "CCSD(T) in a quadruple-zeta basis, in PySCF, 6 runs (7 atoms): 239 to 603 s each on 8 vCPUs (AMD EPYC, Intel Xeon).", "CCSD(T) in a quadruple-zeta basis, in PySCF, 3 runs (3 atoms): 9 to 10 s each on 4 vCPUs (AMD EPYC)."]}